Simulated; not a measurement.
{"formula": "ScCo2NiC", "space_group": "P4/mmm", "property": "optical response and colour of a metal", "method": {"name": "r²SCAN", "program": "dft", "known_error": "In our tests on 21 metals, its reflectance near 633 nm missed the measured one by 4 percentage points in the median, but by 19 to 28 in copper, TiN and AuAl₂, and in an earlier test by 38 in VN."}, "notes": ["The spectrum is that of independent particles, without local fields or spin–orbit coupling. The free electrons' damping isn't calculated, but taken as 0.1 eV. The transitions between bands are smeared by 0.1 eV, and their lifetimes, which would smooth peaks and dips, are left out.", "A reflectance is a flat surface's at normal incidence, and the colour is that of its mirror reflection in daylight. They and ε are means over polarisations. The film is free-standing and has that mean ε, and the sunlight is AM1.5G. The sphere is far smaller than the wavelength, and a value for a range is a mean over photon energy.", "These are the figures of the magnetic order that is given, and can change much with that order. The plasma energy and colour can be far off if the moments are false.", "The lowest plasmon is taken as the first energy at which ε₁ rises through zero with an ε₂ under 2, or under 5 if that zero is sharp. The strongest peak of energy loss can lie far higher. Over 8 eV ε₁ often grazes zero, so the plasmon can be many eV wide, and another zero could have counted. Its energy hasn't been tested against measurement.", "The remaining notes are on the crystal's structure and ground state.", "r²SCAN puts the magnetic metals Cr, Fe and Co too low in energy beside many of their compounds, so one that has been made can seem unstable, most of all where that element is among its competing phases.", "r²SCAN can give a metal moments that are too large, or that the real one lacks, and can choose the wrong order."], "values": {"unscreened_plasma_energy_of_free_electrons_eV": 3.19, "least_unscreened_plasma_energy_over_polarisations_eV": 3.02, "polarisation_of_plasmon_and_onset": "none, as they are those of the mean ε", "lowest_plasmon_eV": 15.87, "interband_onset_eV": null, "reflectance_percent": {"450 nm": 44, "550 nm": 45, "633 nm": 44, "650 nm": 44}, "permittivity_at_633_nm": {"ε1": 8.9, "ε2": 15}, "interband_ε2": {"0.5 eV": 19, "0.75 eV": 13, "1 eV": 16, "1.25 eV": 21, "1.5 eV": 18, "2 eV": 15, "3 eV": 14, "5 eV": 10}, "colour_CIELAB": {"L*": 73, "a*": 0, "b*": 1, "C*": 1}, "sunlight_absorbed_by_an_opaque_piece_percent": 53, "daylight_through_a_10_nm_film_percent": 27, "width_of_hyperbolic_range_eV": 0.0, "absorption_of_a_small_sphere_in_water_um2_per_um3": {"400 to 700 nm": 13, "700 to 1350 nm": 5.3}, "mean_interband_ε2_from_800_to_2500_nm": 17}, "structure": {"cell": {"a": 3.868, "c": 3.817}, "sites": [["Sc", "1a", 0, 0, 0], ["Co", "2e", 0, 0.5, 0.5], ["Ni", "1c", 0.5, 0.5, 0], ["C", "1d", 0.5, 0.5, 0.5]], "relaxed_in": "r²SCAN", "starting_structure": "a calculated one from the Alexandria database"}, "ground_state": {"method": "r²SCAN", "program": "dft", "energy_above_hull_meV_per_atom": 103, "magnetic_order": "ferromagnetic"}, "notes_on_the_results": {"notes": ["The free electrons' plasma energy is 3.19 eV (3.3 across c and 3.0 along c). The mean ε₁ first rises through zero at 0.74 eV, but with an ε₂ of 16 that is too damped to count as a plasmon. The lowest zero that is sharp, or has little loss, is the plasmon at 15.87 eV.", "Up to 8 eV, the mean ε₂ of the transitions between bands has local peaks of 21 at 1.2 eV and 8.3 at 7.5 eV. It is already over 1 at 0.3 eV, the lowest energy that is looked at, so no onset is given. A clear window, in which it stays under 1 just above the plasmon, is looked for only where the plasmon lies under 5 eV.", "At 633 nm, depending on the polarisation, it reflects 43% across c and 47% along c, a contrast of 4 points.", "The absorption of a small sphere of it in water has no strong, clear peak between 0.5 and 5 eV, but rises to 45 μm² per μm³ by 5 eV. The sphere's plasmon needs ε₁ near −3.5 and a small ε₂.", "From 4.38 eV to 5.20 eV, ε₁ is negative for one polarisation and positive for another, and that is the widest of several such stretches. But to count as hyperbolic it has to be larger in size than ε₂ in both, and no such range is 0.05 eV wide. Within that stretch it comes nearest at 4.76 eV, where ε is 1.5 + 9.6i across c and −1.5 + 9.5i along c."]}, "run_times": {"this_property": ["r²SCAN single point with independent-particle optics (5 atoms, 2,000 k-points, 78 bands, k·p interpolation between the k-points, spin-polarised): 2.6 min on 4 vCPUs (AMD EPYC)."]}}